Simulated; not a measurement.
{"material": "ZrS₃ on WS₂", "family": "stacked monolayers of unlike semiconductors", "design": {"first": "WS2", "second": "ZrS3"}, "what": "The band offsets of one monolayer on another. The barrier for an electron is the second sheet's conduction edge less the first's, and for a hole the first's valence edge less the second's. Where a sheet's two faces are of different elements, the one named last faces the other sheet. A polar sheet's free structure may be given either way up. No sheet's stability was tested. Structures are Cartesian, in Å.", "method": "Each free sheet is relaxed in r²SCAN+rVV10 within its structure type, after a rough relaxation in PBEsol. Its band edges against the vacuum are HSE06's, with r²SCAN's shift by spin–orbit coupling. A slightly strained common cell, relaxed in r²SCAN+rVV10, adds the dipole that joining makes. It stands for a twisted or incommensurate stack, on which the spacing and binding depend. The sheets' mixing of states and screening of each other are left out, as are excitons, and an alloy is one ordered cell. All is in VASP, without spin polarisation.", "check_against_measurements": {"summary": "No barrier for electrons was scored against a measurement in this family. Five between dichalcogenides of Mo, W or Pt were missed by 0.07 eV on average (Baranowski 2017, Li 2021, Catanzaro 2023, Zhao 2024, Zhang 2025). The one that was found for another sheet, from MoS₂ into BN, is converted from two measurements for holes that disagree (Xing 2020, Huberich 2026), and the calculation is 1.3 eV under their mean. The barrier for holes failed its check, mostly through doubtful measurements that it missed by up to 2.8 eV, as from WSe₂ into SnS₂ (Zribi 2019). It was 0.4 to 0.5 eV too small into BN from three dichalcogenides (Ulstrup 2019, Sushko 2020, Magorrian 2022), and 0.4 too large from MoSe₂ into PbI₂ (Xiao 2020). From WS₂ into GaS it is 0.97 eV, against 0.58 for stoichiometric GaS and 0.92 for a sulphur-poor film (Lu 2021). The least change below is a guess from those misses. No binding energy was checked.", "properties": {"barrier for electrons": {"bar": "unchecked", "least_change_taken_as_resolved": "0.6 eV"}}, "failed": {"barrier for holes": "an error in a change of 1.12 eV, against a bar of 0.35 and 1.07 for predicting no change, mostly through three doubtful measurements among nine"}}, "first": {"name": "WS2", "formula": "WS2", "structure_type": "trigonal prisms, like MoS₂", "edges_against_the_facing_vacuum_eV": {"r2SCAN": {"valence": -5.894, "conduction": -3.929}, "HSE06": {"valence": -6.093, "conduction": -3.777}, "HSE06_with_spin_orbit_shift": {"valence": -5.878, "conduction": -3.834}}, "edges_in_this_cell's_zone": ["K", "K"], "gap_eV": 2.044, "least_direct_gap_eV": 2.044, "vacuum_rise_from_far_to_facing_side_eV": -0.0, "before_relaxing": {"symbols": ["S", "W", "S"], "cell": [[3.1702, 0.0, 0.0], [-1.5851, 2.745474, 0.0], [0.0, 0.0, 17.166287]], "positions": [[0.0, 1.830316, 7.0], [0.0, 0.0, 8.583144], [0.0, 1.830316, 10.166287]]}, "relaxed": {"symbols": ["S", "W", "S"], "cell": [[3.173337, 0.0, 0.0], [-1.586668, 2.74819, 0.0], [0.0, 0.0, 17.126216]], "positions": [[-0.0, 1.832127, 7.0], [-0.0, 0.0, 8.563108], [-0.0, 1.832127, 10.126216]]}}, "second": {"name": "ZrS3", "formula": "ZrS3", "structure_type": "chains of trigonal prisms, like ZrSe₃", "edges_against_the_facing_vacuum_eV": {"r2SCAN": {"valence": -6.283, "conduction": -4.78}, "HSE06": {"valence": -6.617, "conduction": -4.6}, "HSE06_with_spin_orbit_shift": {"valence": -6.613, "conduction": -4.6}}, "edges_in_this_cell's_zone": ["0.24 Å⁻¹ from Γ", "Γ"], "gap_eV": 2.013, "least_direct_gap_eV": 2.033, "vacuum_rise_from_far_to_facing_side_eV": -0.0, "before_relaxing": {"symbols": ["Zr", "Zr", "S", "S", "S", "S", "S", "S"], "cell": [[3.676942, 0.0, 0.0], [0.0, 5.219255, 0.0], [0.0, 0.0, 19.914611]], "positions": [[2.757707, 0.743109, 11.330891], [0.919236, 3.323566, 8.58372], [0.919236, 4.903999, 12.865038], [0.919236, 0.728393, 9.471279], [2.757707, 3.338282, 10.443332], [0.919236, 1.761316, 12.914611], [2.757707, 2.305359, 7.0], [2.757707, 4.381931, 7.049573]]}, "relaxed": {"symbols": ["Zr", "Zr", "S", "S", "S", "S", "S", "S"], "cell": [[3.635424, 0.0, 0.0], [0.0, 5.155382, 0.0], [0.0, 0.0, 19.916545]], "positions": [[2.726569, 0.718008, 11.340712], [0.908857, 3.298899, 8.575833], [0.908857, 4.837023, 12.907882], [0.908857, 0.720564, 9.472277], [2.726569, 3.296344, 10.444268], [0.908857, 1.74495, 12.916545], [2.726569, 2.271957, 7.0], [2.726569, 4.335267, 7.008663]]}}, "alignment": "type II, with electrons in ZrS₃ and holes in WS₂, 1.28 eV apart", "barriers_from_first_into_second_eV": {"electron": -0.764, "hole": 0.734}, "stack": {"principal_strains": [[0.03, -0.0223], [0.0239, -0.0275]], "spacing_A": 3.365, "rigid_binding_meV_per_A2": 17.49, "rise_of_second_sheet_by_the_dipole_eV": 0.001, "before_relaxing": {"symbols": ["S", "W", "S", "S", "W", "S", "S", "W", "S", "S", "W", "S", "S", "W", "S", "S", "W", "S", "S", "W", "S", "S", "W", "S", "S", "W", "S", "S", "W", "S", "S", "W", "S", "S", "W", "S", "S", "W", "S", "S", "W", "S", "S", "W", "S", "S", "W", "S", "S", "W", "S", "Zr", "Zr", "S", "S", "S", "S", "S", "S", "Zr", "Zr", "S", "S", "S", "S", "S", "S", "Zr", "Zr", "S", "S", "S", "S", "S", "S", "Zr", "Zr", "S", "S", "S", "S", "S", "S", "Zr", "Zr", "S", "S", "S", "S", "S", "S", "Zr", "Zr", "S", "S", "S", "S", "S", "S", "Zr", "Zr", "S", "S", "S", "S", "S", "S", "Zr", "Zr", "S", "S", "S", "S", "S", "S"], "cell": [[11.190153, 0.0, 0.0], [-4.83687, 13.341693, 0.0], [0.0, 0.0, 26.444761]], "positions": [[7.738984, 1.046407, 7.0], [9.020099, 2.354416, 8.563108], [7.738984, 1.046407, 10.126216], [6.405576, 6.540045, 7.0], [7.686691, 7.848055, 8.563108], [6.405576, 6.540045, 10.126216], [5.56893, 3.400823, 7.0], [6.850045, 4.708833, 8.563108], [5.56893, 3.400823, 10.126216], [4.732284, 0.261601, 7.0], [6.013399, 1.569611, 8.563108], [4.732284, 0.261601, 10.126216], [4.235522, 8.894462, 7.0], [5.516637, 10.202471, 8.563108], [4.235522, 8.894462, 10.126216], [3.398876, 5.75524, 7.0], [4.679991, 7.063249, 8.563108], [3.398876, 5.75524, 10.126216], [2.56223, 2.616018, 7.0], [3.843345, 3.924027, 8.563108], [2.56223, 2.616018, 10.126216], [-3.111285, 12.818489, 7.0], [3.0067, 0.784805, 8.563108], [-3.111285, 12.818489, 10.126216], [2.065468, 11.248878, 7.0], [3.346583, 12.556888, 8.563108], [2.065468, 11.248878, 10.126216], [1.228822, 8.109656, 7.0], [2.509937, 9.417666, 8.563108], [1.228822, 8.109656, 10.126216], [0.392176, 4.970434, 7.0], [1.673292, 6.278444, 8.563108], [0.392176, 4.970434, 10.126216], [-0.444469, 1.831212, 7.0], [0.836646, 3.139222, 8.563108], [-0.444469, 1.831212, 10.126216], [5.072168, 12.033684, 7.0], [0.0, 0.0, 8.563108], [5.072168, 12.033684, 10.126216], [-0.941232, 10.464073, 7.0], [0.339884, 11.772082, 8.563108], [-0.941232, 10.464073, 10.126216], [-1.777877, 7.324851, 7.0], [-0.496762, 8.63286, 8.563108], [-1.777877, 7.324851, 10.126216], [8.57563, 4.185629, 7.0], [-1.333408, 5.493638, 8.563108], [8.57563, 4.185629, 10.126216], [7.242222, 9.679267, 7.0], [-2.666816, 10.987277, 8.563108], [7.242222, 9.679267, 10.126216], [-1.715699, 7.906969, 15.104049], [0.178024, 10.409572, 17.868928], [1.666945, 10.907139, 13.536879], [-2.317834, 9.575508, 16.972484], [0.780159, 8.741034, 16.000493], [-1.326217, 9.906886, 13.528216], [-0.211459, 8.409656, 19.444761], [1.785848, 9.077115, 19.436098], [3.274768, 9.574681, 15.104049], [5.168491, 12.077284, 17.868928], [6.657413, 12.574851, 13.536879], [2.672634, 11.24322, 16.972484], [5.770627, 10.408746, 16.000493], [3.664251, 11.574598, 13.528216], [4.779009, 10.077367, 19.444761], [6.776316, 10.744826, 19.436098], [-0.506482, 4.571546, 15.104049], [1.387241, 7.074149, 17.868928], [2.876162, 7.571716, 13.536879], [-1.108616, 6.240085, 16.972484], [1.989376, 5.405611, 16.000493], [-0.116999, 6.571463, 13.528216], [0.997758, 5.074232, 19.444761], [2.995066, 5.741691, 19.436098], [4.483986, 6.239258, 15.104049], [6.377709, 8.74186, 17.868928], [7.86663, 9.239427, 13.536879], [3.881851, 7.907796, 16.972484], [6.979844, 7.073322, 16.000493], [4.873469, 8.239174, 13.528216], [5.988226, 6.741944, 19.444761], [7.985533, 7.409403, 19.436098], [0.702736, 1.236123, 15.104049], [2.596459, 3.738726, 17.868928], [4.08538, 4.236292, 13.536879], [0.100601, 2.904661, 16.972484], [3.198594, 2.070187, 16.000493], [1.092218, 3.236039, 13.528216], [2.206976, 1.738809, 19.444761], [4.204283, 2.406268, 19.436098], [5.693203, 2.903835, 15.104049], [7.586926, 5.406437, 17.868928], [9.075848, 5.904004, 13.536879], [5.091069, 4.572373, 16.972484], [8.189062, 3.737899, 16.000493], [6.082686, 4.903751, 13.528216], [7.197444, 3.406521, 19.444761], [9.194751, 4.07398, 19.436098], [-2.924917, 11.242393, 15.104049], [3.805676, 0.403302, 17.868928], [5.294597, 0.900869, 13.536879], [-3.527051, 12.910931, 16.972484], [-0.429059, 12.076457, 16.000493], [-2.535434, 13.242309, 13.528216], [-1.420677, 11.745079, 19.444761], [0.576631, 12.412538, 19.436098], [2.065551, 12.910104, 15.104049], [8.796144, 2.071014, 17.868928], [10.285065, 2.568581, 13.536879], [6.300286, 1.23695, 16.972484], [9.398279, 0.402476, 16.000493], [7.291904, 1.568328, 13.528216], [3.569791, 13.41279, 19.444761], [10.403968, 0.738556, 19.436098]]}, "relaxed": {"symbols": ["S", "W", "S", "S", "W", "S", "S", "W", "S", "S", "W", "S", "S", "W", "S", "S", "W", "S", "S", "W", "S", "S", "W", "S", "S", "W", "S", "S", "W", "S", "S", "W", "S", "S", "W", "S", "S", "W", "S", "S", "W", "S", "S", "W", "S", "S", "W", "S", "S", "W", "S", "Zr", "Zr", "S", "S", "S", "S", "S", "S", "Zr", "Zr", "S", "S", "S", "S", "S", "S", "Zr", "Zr", "S", "S", "S", "S", "S", "S", "Zr", "Zr", "S", "S", "S", "S", "S", "S", "Zr", "Zr", "S", "S", "S", "S", "S", "S", "Zr", "Zr", "S", "S", "S", "S", "S", "S", "Zr", "Zr", "S", "S", "S", "S", "S", "S", "Zr", "Zr", "S", "S", "S", "S", "S", "S"], "cell": [[11.190153, 0.0, 0.0], [-4.83687, 13.341693, 0.0], [0.0, 0.0, 26.423105]], "positions": [[7.743486, 1.047753, 7.006976], [9.015363, 2.361507, 8.572661], [7.744801, 1.03363, 10.122535], [6.409093, 6.534993, 7.01716], [7.681077, 7.857909, 8.572199], [6.409817, 6.541339, 10.134824], [5.57297, 3.398759, 7.014302], [6.843982, 4.716322, 8.578253], [5.572569, 3.390387, 10.135246], [4.735594, 0.260913, 7.0047], [6.008294, 1.575375, 8.568196], [4.732287, 0.251983, 10.120002], [4.236756, 8.889508, 7.01076], [5.5089, 10.213839, 8.562838], [4.235441, 8.89793, 10.124535], [3.402338, 5.752243, 7.015249], [4.673999, 7.072722, 8.573863], [3.403187, 5.751956, 10.134837], [2.56686, 2.615215, 7.011986], [3.838626, 3.930769, 8.574568], [2.568494, 2.607844, 10.13117], [-3.107174, 12.815743, 7.000848], [3.000708, 0.792351, 8.564263], [-3.110605, 12.811668, 10.115956], [2.070194, 11.245236, 7.002667], [3.343338, 12.565083, 8.559426], [2.070023, 11.250447, 10.116955], [1.231717, 8.104185, 7.010328], [2.501292, 9.427218, 8.566345], [1.228716, 8.112173, 10.131428], [0.394492, 4.969476, 7.019267], [1.667493, 6.288659, 8.576404], [0.397194, 4.964734, 10.136022], [-0.440793, 1.832428, 7.00984], [0.833478, 3.147067, 8.572326], [-0.43677, 1.819557, 10.124623], [5.076055, 12.031211, 7.0], [11.184093, 0.006379, 8.559942], [5.076509, 12.031816, 10.120622], [-0.936679, 10.459109, 7.001544], [0.334282, 11.781482, 8.559153], [-0.937516, 10.466845, 10.116864], [-1.773741, 7.317819, 7.015734], [-0.501917, 8.643533, 8.567828], [-1.773483, 7.329427, 10.134027], [8.579152, 4.184429, 7.019611], [-1.339986, 5.502038, 8.58028], [8.577707, 4.178564, 10.138654], [7.244133, 9.672582, 7.006376], [-2.672327, 10.996106, 8.558724], [7.242715, 9.683383, 10.120041], [-1.717402, 7.90331, 15.091568], [0.180026, 10.409025, 17.824241], [1.681066, 10.887946, 13.51166], [-2.319064, 9.576631, 16.974608], [0.782033, 8.7373, 15.939292], [-1.351121, 9.914309, 13.503067], [-0.186148, 8.39691, 19.422831], [1.759979, 9.089564, 19.418019], [3.274717, 9.573325, 15.085031], [5.16987, 12.07702, 17.82437], [-4.499002, 12.563234, 13.479722], [2.67405, 11.243069, 16.97203], [5.770856, 10.406867, 15.937249], [3.625452, 11.584677, 13.470959], [4.804048, 10.064479, 19.422653], [6.750185, 10.757184, 19.41781], [-0.506937, 4.573478, 15.08489], [1.389116, 7.073566, 17.82404], [2.908596, 7.56161, 13.480012], [-1.10817, 6.238513, 16.974371], [1.989957, 5.403074, 15.93644], [-0.144981, 6.588556, 13.48161], [1.022869, 5.061589, 19.422865], [2.969063, 5.754108, 19.417872], [4.481183, 6.236093, 15.083769], [6.37917, 8.741312, 17.823676], [-3.296384, 9.216012, 13.504619], [3.880693, 7.907388, 16.970432], [6.979925, 7.069109, 15.93913], [4.858956, 8.246266, 13.498121], [6.013212, 6.72954, 19.423105], [7.959303, 7.422168, 19.417997], [0.699251, 1.23697, 15.084569], [2.59749, 3.738671, 17.823685], [4.110539, 4.217716, 13.487486], [0.101304, 2.905476, 16.970928], [3.198144, 2.068163, 15.938514], [1.058335, 3.245596, 13.474846], [2.231897, 1.726325, 19.42291], [4.177976, 2.419063, 19.417803], [5.689274, 2.906013, 15.091081], [7.588403, 5.406208, 17.824577], [-2.088757, 5.889199, 13.489503], [5.089549, 4.575267, 16.973448], [8.190222, 3.736575, 15.939831], [6.055653, 4.913367, 13.481993], [7.222661, 3.393699, 19.422974], [9.168751, 4.086277, 19.418143], [-2.927933, 11.241054, 15.088721], [3.806685, 0.403182, 17.824321], [5.323516, 0.89113, 13.499453], [-3.529656, 12.91249, 16.971648], [-0.428618, 12.074011, 15.939716], [-2.552788, 13.257784, 13.500149], [-1.395546, 11.732391, 19.422892], [0.550523, 12.425081, 19.417917], [2.063972, 12.911218, 15.089375], [8.797335, 2.070939, 17.823662], [-0.891175, 2.559889, 13.50469], [6.298887, 1.237276, 16.974862], [9.399139, 0.398993, 15.937691], [7.267624, 1.593216, 13.506525], [8.431823, 0.058614, 19.422775], [10.377913, 0.751371, 19.417753]]}}, "run_times": ["r²SCAN+rVV10 relaxation of a free sheet in VASP, on 10×10 k-points (3 atoms): 177 s on 16 vCPUs (AMD EPYC).", "r²SCAN and HSE06 bands of a free sheet in VASP, on 18×18 k-points (3 atoms): 328 s on 16 vCPUs (AMD EPYC).", "r²SCAN bands of a free sheet with spin–orbit coupling in VASP, on 36×36 k-points (3 atoms): 400 s on 16 vCPUs (AMD EPYC).", "r²SCAN+rVV10 relaxation of a free sheet in VASP, on 9×6 k-points (8 atoms): 1,529 s on 16 vCPUs (AMD EPYC).", "r²SCAN and HSE06 bands of a free sheet in VASP, on 14×10 k-points (8 atoms): 818 s on 60 vCPUs (Intel Xeon).", "r²SCAN bands of a free sheet with spin–orbit coupling in VASP, on 14×10 k-points (8 atoms): 204 s on 60 vCPUs (Intel Xeon).", "r²SCAN+rVV10 search for the stack's spacing in VASP, on 2×2 k-points (115 atoms): 2,655 s on 60 vCPUs (AMD EPYC).", "r²SCAN+rVV10 relaxation of the stack in VASP, on 2×2 k-points, 2 runs (115 atoms): 1,107 to 5,664 s each on 60 vCPUs (AMD EPYC, Intel Xeon).", "r²SCAN+rVV10 energy and dipole of the stack in VASP, on 2×2 k-points (115 atoms): 1,242 s on 60 vCPUs (Intel Xeon).", "r²SCAN+rVV10 energy and dipole of the stack's lower sheet in VASP, on 2×2 k-points (51 atoms): 707 s on 60 vCPUs (AMD EPYC).", "r²SCAN+rVV10 energy and dipole of the stack's upper sheet in VASP, on 2×2 k-points (64 atoms): 640 s on 60 vCPUs (Intel Xeon)."]}